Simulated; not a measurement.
{"formula": "CuAl2O4", "space_group": "I4_1/amd", "property": "altermagnetism and spin splitting", "method": {"name": "r²SCAN+U (U = 3 eV on Cu)", "program": "dft", "known_error": "Its classing of a given order agreed with a second analysis for all 137 antiferromagnets in our tests, so it is as sure as the calculated order and structure."}, "notes": ["These values belong to the calculated collinear order, which may well not be the real one, and another order would have others.", "In the calculated order, spins are opposed in half of the Cu–Cu pairs at 3.49 Å. The real crystal's pattern can be another.", "The remaining notes are on the crystal's structure and ground state.", "In our tests on ten oxides and oxychlorides of divalent Cu, the gap in r²SCAN with a U missed measured ones by 0.4 eV on average, and was from 1.0 too narrow to 0.4 too wide.", "r²SCAN+U can choose the wrong magnetic order, or give one to a crystal that really has none."], "values": {"is_altermagnet": false, "largest_spin_moment_within_a_sphere_μB": 0.75}, "structure": {"origin_choice": 2, "cell": {"a": 5.851, "c": 7.637}, "sites": [["Cu", "4a", 0, 0.75, 0.125], ["Al", "8d", 0, 0, 0.5], ["O", "16h", 0, 0.0377, 0.2534]], "relaxed_in": "r²SCAN+U (U = 3 eV on Cu)", "starting_structure": "a calculated one from the Open Quantum Materials Database"}, "ground_state": {"method": "r²SCAN+U", "program": "dft", "energy_above_hull_meV_per_atom": 42, "magnetic_order": "antiferromagnetic"}, "notes_on_the_results": {"notes": ["It isn't an altermagnet, since a translation takes one spin's atoms to the other's, which makes the two spins' bands the same at every k-point. None of the orders that were searched is one."]}}